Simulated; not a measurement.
{"formula": "Nb2CoPt5", "space_group": "Amm2", "property": "magnetic moments under pressure", "method": {"name": "r²SCAN, from cells of slightly less and more volume with the shape and atoms relaxed, at 0 K", "program": "dft", "known_error": "In our tests of r²SCAN on three strongly magnetic metals, the net moment's fall with pressure was within 12% of the measured one in two of them, but three times too small in YFe₂, and in 29 crystals whose d ln m/d ln V was 1 or more, another meta-GGA found no magnetic order in half, and typically differed by a factor of two in the rest."}, "notes": ["The values leave out spin–orbit coupling.", "The remaining notes are on the crystal's structure and ground state.", "r²SCAN puts the magnetic metals Cr, Fe and Co too low in energy beside many of their compounds, so one that has been made can seem unstable, most of all where that element is among its competing phases.", "r²SCAN can give a metal moments that are too large, or that the real one lacks, and can choose the wrong order."], "structure": {"cell": {"a": 4.586, "b": 5.526, "c": 9.615}, "sites": [["Nb", "2a", 0, 0, 0], ["Nb", "2b", 0.5, 0, 0.3341], ["Co", "2a", 0, 0, 0.5076], ["Pt", "2b", 0.5, 0, 0.8357], ["Pt", "4d", 0, 0.2437, 0.2542], ["Pt", "4e", 0.5, 0.2438, 0.5791]], "relaxed_in": "r²SCAN", "starting_structure": "a calculated one from the Open Quantum Materials Database"}, "values": {"log_moment_slope_with_log_volume": 0.86, "hydrostatic_bulk_modulus_GPa": 253}, "ground_state": {"method": "r²SCAN", "program": "dft", "energy_above_hull_meV_per_atom": 33, "magnetic_order": "antiferromagnetic"}, "notes_on_the_results": {"notes": ["With 2% less and more volume (steps of 0.02 in ln V), and the shape and atoms relaxed, in the same magnetic order, the pressure changes by +5.32 and −4.82 GPa, which is a bulk modulus of 253 GPa. Each 1% of volume changes a by 0.37%, b by 0.32% and c by 0.31%.", "The integral of the spin density's size, which is 0.31 μB per atom, changes by −1.79% when squeezed and by +1.65% when stretched, so d ln m/d ln V is 0.86."]}, "run_times": {"this_property": ["r²SCAN relaxation in a fixed cell, 8 runs (16 atoms, 360 k-points, spin-polarised): from 74 s (2 steps) to 3.1 min (3 steps) on 16 vCPUs (Intel Xeon), summing to 14 min."]}}